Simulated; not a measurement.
{"formula": "HfZrPt", "space_group": "Fmmm", "property": "magnetic ground state among collinear orders", "method": {"name": "r²SCAN", "program": "dft", "known_error": "On metals with no moment on V to Ni or in an f shell in our tests, it told rightly whether a magnet has a net moment or is an antiferromagnet in 4 of 7, gave moments to 7 of 18 that have no magnetic order, and made weak magnets' moments several times too large. Its competing phases and elements may have used any of our builds. Put on one zero, their energies agreed within 0.13 meV per atom in nine of ten, but about one magnetic run in fifty ended in another state."}, "notes": ["The moments are spins alone, and a site's is that within a sphere whose radius is about 0.4 of its atom's shortest bond.", "The values with spin–orbit coupling rest on a further run, with no atom moved and the spins started along c. All the others leave it out."], "caution": "Some of these results are doubtful; see the notes after them.", "values": {"magnetic_order": "ferrimagnetic", "kind_of_order_is_decided_in_this_method": false, "net_moment_μB_per_formula_unit": 0.13, "magnetisation_T": 0.025, "site_moments_μB": {"Hf": 0.12, "Zr": -0.08}, "spin_polarisation_at_fermi_level_percent": -8, "with_spin_orbit": {"net_spin_moment_μB_per_formula_unit": 0.11}, "without_it_on_the_same_k_points": {"net_spin_moment_μB_per_formula_unit": 0.14}, "list_of_orders": [{"order": "weak moments", "energy_meV_per_magnetic_atom": 0}, {"order": "no moments", "energy_meV_per_magnetic_atom": 2.7}]}, "structure": {"cell": {"a": 5.454, "b": 8.975, "c": 9.822}, "sites": [["Hf", "8i", 0, 0, 0.1538], ["Zr", "8h", 0, 0.3354, 0], ["Pt", "8f", 0.25, 0.25, 0.25]], "relaxed_in": "r²SCAN", "starting_structure": "a calculated one from the Alexandria database"}, "ground_state": {"method": "r²SCAN", "program": "dft", "energy_above_hull_meV_per_atom": 19}, "notes_on_the_results": {"notes": ["By their coarse meshes of k-points, the list's energies can be several meV off.", "The polarisation is averaged over about 0.1 eV, and is negative since it favours the minority spin.", "The crystal lies 19 meV per atom above another structure of this formula, one built by analogy with a form of HfZrP, in space group Pnma.", "The magnetic order is undecided, since the lowest states are too close to rank with confidence. The values are for one of them. Spins are parallel out to 3.32 Å, and opposed in all of the Hf–Zr pairs at 3.37 Å and in all at 3.45 Å. DFT often gives a metal weak moments that the real one lacks, so this one's may not be real.", "This is the lowest state found from seven collinear starts. The list's distances and energies, per Hf or Zr atom, are from rougher runs with fewer k-points, on the structure relaxed from parallel spins. With the two compared states relaxed and with the full k-points, the best other state whose large spins aren't parallel, which has no moments, lies 2.5 meV per Hf or Zr atom higher."]}}